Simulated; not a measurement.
{"material": "amorphous In₁₁Sn₇Se₈₂", "nominal_atomic_percent": {"In": 11.0, "Se": 82.0, "Sn": 7.0}, "how_its_cells_were_made": "A learned potential (a NEP) cooled 6 melts of about 100 atoms (starting temperature 1200 K) at 0.7 K/ps, under 0.3 GPa, and another, PET-MAD, annealed them. VASP, in r²SCAN+rVV10 without spin, then relaxed each glass's atoms and volume at 0 K. The melts were cooled under a load, which was chosen to bring six trial glasses near their measured densities. So fast a quench leaves more disorder than a real glass has, and the composition may really crystallise or unmix.", "cell": "Number 2 of 6. One cell's values scatter about the glass's.", "atoms_in_the_cell": {"In": 10, "Se": 80, "Sn": 7}, "structure": {"method": "A learned potential's quench, last relaxed in r²SCAN+rVV10 by our DFT code.", "cubic_cell_side_angstrom": 14.23, "positions_angstrom": {"In": [[0.79, 8.36, 6.53], [13.5, 5.37, 5.5], [0.14, 2.05, 5.82], [10.55, 0.04, 9.33], [10.67, 9.66, 3.78], [10.84, 11.24, 11.86], [9.28, 11.85, 6.56], [2.22, 7.43, 2.8], [12.65, 12.98, 5.97], [9.22, 8.06, 7.17]], "Se": [[6.21, 10.37, 14.01], [5.21, 11.77, 5.81], [0.1, 0.02, 7.43], [12.69, 7.27, 7.45], [6.06, 2.26, 10.82], [8.35, 11.65, 11.33], [8.43, 7.74, 1.36], [9.25, 1.26, 2.51], [3.0, 10.58, 4.55], [13.02, 13.44, 14.13], [12.73, 13.13, 3.34], [12.46, 12.76, 10.39], [5.04, 9.54, 9.59], [9.08, 11.86, 3.93], [7.95, 3.54, 11.45], [7.21, 4.75, 13.35], [2.07, 11.7, 13.02], [11.81, 8.87, 11.48], [13.46, 6.4, 0.35], [2.25, 13.39, 11.45], [3.74, 2.35, 7.86], [9.99, 7.28, 4.82], [11.78, 10.51, 6.18], [9.85, 1.28, 0.19], [7.03, 8.48, 3.05], [7.42, 12.45, 0.07], [2.47, 1.98, 9.82], [5.88, 13.45, 1.49], [13.29, 10.74, 3.27], [12.45, 0.46, 12.07], [10.25, 9.23, 1.2], [4.2, 4.08, 2.91], [10.41, 0.02, 6.76], [7.15, 0.6, 5.18], [7.34, 2.61, 2.4], [1.52, 4.18, 5.64], [1.96, 9.52, 1.21], [8.77, 10.19, 8.44], [11.15, 12.12, 0.15], [0.96, 10.31, 9.74], [6.65, 7.28, 6.81], [7.03, 3.22, 7.46], [8.18, 4.82, 2.26], [2.31, 6.96, 11.8], [1.12, 1.74, 1.0], [12.71, 5.08, 12.77], [11.19, 2.42, 10.4], [13.9, 10.0, 1.11], [8.39, 13.94, 10.74], [6.91, 13.29, 7.01], [3.92, 7.97, 13.16], [5.48, 1.37, 12.89], [9.64, 5.98, 8.96], [13.15, 1.8, 3.47], [4.94, 5.77, 10.05], [14.15, 7.62, 4.16], [0.43, 10.24, 12.0], [4.89, 5.26, 4.79], [12.05, 3.41, 6.68], [10.37, 5.27, 13.02], [3.91, 8.41, 4.59], [1.96, 2.57, 13.18], [3.69, 0.58, 3.24], [4.3, 11.64, 8.88], [7.73, 8.45, 11.46], [3.81, 0.29, 6.81], [12.09, 1.73, 0.21], [2.33, 14.01, 1.52], [1.59, 10.82, 6.47], [13.05, 6.28, 9.58], [12.51, 4.07, 3.1], [3.7, 5.81, 1.37], [2.18, 0.06, 5.08], [0.18, 4.85, 1.78], [8.74, 3.92, 6.01], [1.13, 3.88, 9.83], [4.15, 3.17, 13.69], [4.46, 13.13, 10.69], [5.3, 9.82, 1.79], [2.44, 6.8, 7.72]], "Sn": [[6.6, 12.7, 3.82], [5.98, 6.72, 12.19], [7.06, 5.5, 8.65], [12.92, 3.7, 9.02], [2.72, 8.39, 9.66], [7.46, 5.74, 4.64], [9.92, 7.19, 11.32]]}}, "density": {"method": "The volume that VASP's r²SCAN+rVV10 gave after the learned potential's quench.", "known_error": "It was about 4% under the measured density in 32 chalcogenide glasses and films.", "g_per_cm3": 4.78}, "thermal_conductivity": {"method": "Calculated by the harmonic theory of Allen and Feldman, in r²SCAN+rVV10 without spin, by our plane-wave PAW DFT code. That relaxed the cell's atoms again at its volume, to 0.003 eV/Å, and found its force constants by perturbation theory, at 300 eV and Γ. They were interpolated to 4×4×4 wavevectors, with the long-ranged forces of the Born charges. A mode's diffusivity sums its couplings to the others by the heat flux, and we gave that sum's delta function a Gaussian's standard deviation of 0.36 meV, which is four spacings of the lower half of the modes. The modes have Bose–Einstein statistics, and the structure is frozen at every temperature. Anharmonicity, the long free paths of sound waves, any electrons' heat and a film's interfaces are left out.", "known_error": "It usually reads low, and it failed its check on changes. For about 35 chalcogenide glasses and films at room temperature, it gave a median of about 0.75 of the measured value, and 0.6 to 1.15 for eight in ten. Most bulk selenides read about 0.7, as did Ge₂Sb₂Te₅, the best-measured film, while one laboratory's films and two Te-rich glasses mostly read high. It followed the changes among bulk Ge–Ga–Se glasses, but among like tellurides it did worse than assuming none. Other temperatures are unchecked, and many such glasses soften or crystallise below 600 K.", "at_300_k_w_per_m_k": 0.142, "along_x_y_and_z_at_300_k_w_per_m_k": [0.129, 0.146, 0.15], "by_temperature_w_per_m_k": {"100 K": 0.131, "150 K": 0.137, "200 K": 0.14, "250 K": 0.141, "300 K": 0.142, "400 K": 0.142, "500 K": 0.143, "600 K": 0.143}}, "dielectric_response": {"method": "Perturbation theory in r²SCAN+rVV10 by our DFT code, on one shifted k-point, with the ions' part from the harmonic modes at Γ. One soft mode can dominate that part in a cell.", "known_error": "These weren't checked against measurements, and defect levels in a quenched cell's gap can inflate them. In 99 chalcogenide cells the electronic constant was a median 6% above that of a method in VASP, and the static one 9%. In this cell, the program warned that the k-points may be too few for this response.", "electronic_dielectric_constant": 8.78, "static_dielectric_constant": 14.3, "mean_born_charges_e": {"In": 2.93, "Se": -0.64, "Sn": 3.18}}, "run_times": ["r²SCAN+rVV10 relaxation, perturbation theory with a field and Allen–Feldman sums in our DFT code (97 atoms): 1,034 s on 16 vCPUs (AMD EPYC)."]}